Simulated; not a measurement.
{"material": "P6₃/mmc NbSe₂(0001) on Im-3m Ra(110)", "family": "joints between two conductors", "design": {"substrate": "Ra", "film": "NbSe2", "fit": 1}, "method": "One abrupt interface between two stoichiometric slabs in vacuum, at 0 K, with the film strained to the substrate. Indices are on the axes of each space group's standard setting. Each crystal was relaxed beforehand in r²SCAN+rVV10 in VASP. The learned potential PET-MAD ranked its faces and endings, and with D3 chose the arrangement, and but for magnetic metals and some other magnets set the film's thinning and inner displacements and each slab's far face, which DFT holds as they are. r²SCAN+rVV10 in our DFT code (PAW, 480 eV, dipole correction) relaxed up to 6 Å on each side of the interface, and the same atoms of each slab alone, for up to three pairs of endings. The values are those of the pair with the highest work of separation less the cost of its two cuts, which is the potential's less what the bare slabs gain in DFT.", "check_against_measurements": {"summary": "The works were compared with published values for 30 pairs. The 6 pairs of solid elements, whose values rest on estimated surface energies, were 0.27 J/m² off (root mean square), but the 24 of a metal on a carbide, nitride or boride, mostly measured as liquid drops and then raised by 28% (the median by which the solid metals' calculated surface energies exceed their liquids' measured surface tensions), were 1.3 J/m² too high on average, and their differences hardly beat predicting none (1.15 against 1.26 J/m²). The work functions of 41 faces, nearly all of elements, were 0.31 eV off, and 0.11 eV too low on average. Works between other compounds, and the distance, are unchecked. About a fifth of the library was added after this comparison: most of its magnets, ordered alloys and semimetals, every crystal of over 24 atoms, and those with Pr, Nd or a noble gas.", "properties": {"work of separation": {"bar": "missed, with an error in a change of 1.18 J/m², against a bar of 0.45 and 1.44 for predicting no change", "least_change_taken_as_resolved": "1.45 J/m²"}, "contact potential": {"bar": "missed, with an error in a change of 0.41 eV, against a bar of 0.30 and 0.82 for predicting no change", "least_change_taken_as_resolved": "0.45 eV"}}}, "warnings": ["Nothing tests how far the two crystals would react in time, or whether this interface could be grown. Other faces, endings or oxygen contents can give very different values."], "substrate": {"formula": "Ra", "space_group": "Im-3m", "lattice_lengths_A": [5.197, 5.197, 5.197], "face": "(110)", "cells_in_the_ending": 1, "outer_planes_before_relaxing": "Ra, Ra at 3.7 Å", "bare_work_function_eV": 2.35}, "film": {"formula": "NbSe2", "space_group": "P6_3/mmc", "lattice_lengths_A": [3.467, 3.467, 12.687], "face": "(0001)", "cells_in_the_ending": 1, "outer_planes_before_relaxing": "Se, Nb at 1.7 Å", "on_the_relaxed_bare_face": "each element's outermost atom lies at a depth of 0.0 Å for Se and 1.7 Å for Nb", "note": "The lattice lengths are the unstrained crystal's, and the bare levels the strained film's.", "bare_work_function_eV": 5.76}, "fit": "11 cells of NbSe₂(0001) on 6 of Ra(110), with [5-4-10] along [1-1-1], in 114.6 Å² and 90 atoms; the film is strained by +3.3% and −3.1% in the plane and −0.1% along its normal", "values": {"work_of_separation_J_per_m2": 1.79, "shortest_distance_across_A": 3.06, "contact_potential_eV": 3.41}, "standard_errors": {}, "definitions": {"work_of_separation_J_per_m2": "The energy to part the interface into two relaxed slabs, with the film still strained.", "shortest_distance_across_A": "The shortest distance between an atom of the substrate and one of the film.", "contact_potential_eV": "The film's work function less the substrate's, on the bare faces that join."}, "search": ["the learned potential PET-MAD, with D3's dispersion, relaxed 32 placings, and has a work of separation of 1.77 J/m² for this one", "NbSe₂ ends, before relaxing and in one cell of its face, in Se, Nb at 1.7 Å"], "other_endings": [], "bonding": "shortest distance across 3.06 Å (Se–Ra, the film's atom first); contacts within 1.17 times their covalent radii and 0.7 Å of both atoms' shortest: Se–Ra 13.1 per nm² at 3.06–3.45 Å", "structure": {"cell_A": [[-9.001, 0.0, 0.0], [0.0, -12.73, 0.0], [0.0, 0.0, 38.4]], "symbols": "Ra Ra Ra Ra Ra Ra Ra Ra Ra Ra Ra Ra Ra Ra Ra Ra Ra Ra Ra Ra Ra Ra Ra Ra Se Nb Se Se Nb Se Se Nb Se Se Nb Se Se Nb Se Se Nb Se Se Nb Se Se Nb Se Se Nb Se Se Nb Se Se Nb Se Se Nb Se Se Nb Se Se Nb Se Se Nb Se Se Nb Se Se Nb Se Se Nb Se Se Nb Se Se Nb Se Se Nb Se Se Nb Se", "substrate_atoms": 24, "positions_from_the_learned_potential_A": [[-4.44, -6.37, 7.42], [-6.0, -8.49, 11.32], [-4.57, -6.37, 15.07], [-5.71, -8.64, 18.83], [-5.94, -2.13, 7.42], [-7.5, -4.24, 11.32], [-5.87, -2.2, 14.92], [-7.61, -4.2, 18.59], [-8.94, -6.37, 7.42], [-1.5, -8.49, 11.32], [-0.05, -6.42, 14.99], [-1.27, -8.22, 18.93], [-1.44, -2.13, 7.42], [-3.0, -4.24, 11.32], [-1.43, -2.14, 15.08], [-3.18, -4.14, 18.82], [-2.94, -10.61, 7.42], [-4.5, 0.0, 11.32], [-3.03, -10.61, 15.06], [-4.96, -0.13, 18.85], [-7.44, -10.61, 7.42], [-9.0, 0.0, 11.32], [-7.51, -10.68, 15.1], [-0.55, -12.46, 18.94], [-7.29, -9.63, 30.98], [-5.36, -9.26, 29.32], [-7.29, -9.63, 27.67], [-5.99, -11.15, 24.64], [-5.49, -9.19, 23.01], [-6.03, -11.12, 21.33], [-0.75, -11.95, 30.98], [-7.81, -11.57, 29.32], [-0.75, -11.95, 27.67], [-8.45, -0.71, 24.75], [-7.93, -11.56, 23.04], [-8.33, -0.86, 21.49], [-4.02, -10.79, 30.98], [-2.08, -10.41, 29.32], [-4.02, -10.79, 27.67], [-2.75, -12.27, 24.64], [-2.21, -10.37, 22.97], [-2.74, -12.33, 21.32], [-8.93, -2.69, 30.98], [-6.99, -2.31, 29.32], [-8.93, -2.69, 27.67], [-7.63, -4.22, 24.85], [-7.05, -2.28, 23.21], [-7.63, -4.22, 21.67], [-3.2, -1.53, 30.98], [-1.27, -1.16, 29.32], [-3.2, -1.53, 27.67], [-1.91, -2.98, 24.76], [-1.37, -1.08, 23.07], [-1.81, -3.03, 21.44], [-6.48, -0.38, 30.98], [-4.54, -12.73, 29.32], [-6.48, -0.38, 27.67], [-5.08, -1.88, 24.74], [-4.67, -12.7, 23.0], [-5.17, -2.02, 21.4], [-8.11, -6.16, 30.98], [-6.18, -5.78, 29.32], [-8.11, -6.16, 27.67], [-6.86, -7.75, 24.72], [-6.28, -5.76, 23.21], [-6.92, -7.56, 21.46], [-2.38, -5.01, 30.98], [-0.45, -4.63, 29.32], [-2.38, -5.0, 27.67], [-1.12, -6.57, 24.76], [-0.61, -4.58, 23.22], [-1.1, -6.39, 21.44], [-5.66, -3.85, 30.98], [-3.72, -3.47, 29.32], [-5.66, -3.85, 27.67], [-4.3, -5.38, 24.76], [-3.79, -3.46, 23.08], [-4.43, -5.41, 21.43], [-1.57, -8.48, 30.98], [-8.63, -8.1, 29.32], [-1.57, -8.48, 27.67], [-0.31, -10.04, 24.67], [-8.83, -8.08, 23.07], [-0.23, -10.03, 21.33], [-4.84, -7.32, 30.98], [-2.9, -6.94, 29.32], [-4.84, -7.32, 27.67], [-3.56, -8.87, 24.65], [-3.03, -6.91, 23.06], [-3.55, -8.81, 21.31]], "relaxed_positions_A": [[-4.44, -6.37, 7.42], [-6.0, -8.49, 11.32], [-4.52, -6.36, 14.98], [-5.7, -8.74, 18.86], [-5.94, -2.13, 7.42], [-7.5, -4.24, 11.32], [-5.98, -2.12, 14.87], [-7.66, -4.16, 18.59], [-8.94, -6.37, 7.42], [-1.5, -8.49, 11.32], [-0.02, -6.4, 14.92], [-1.3, -8.22, 18.97], [-1.44, -2.13, 7.42], [-3.0, -4.24, 11.32], [-1.48, -2.13, 15.0], [-3.16, -4.19, 18.87], [-2.94, -10.61, 7.42], [-4.5, 0.0, 11.32], [-3.02, -10.61, 14.99], [-4.97, -0.18, 18.89], [-7.44, -10.61, 7.42], [-9.0, 0.0, 11.32], [-7.54, -10.62, 14.95], [-0.54, -12.35, 18.95], [-7.27, -9.64, 31.08], [-5.33, -9.26, 29.41], [-7.27, -9.63, 27.76], [-5.98, -11.14, 24.66], [-5.49, -9.19, 23.03], [-6.02, -11.12, 21.33], [-0.72, -11.95, 31.08], [-7.79, -11.57, 29.41], [-0.72, -11.95, 27.76], [-8.45, -0.69, 24.77], [-7.92, -11.55, 23.05], [-8.33, -0.86, 21.47], [-4.0, -10.79, 31.08], [-2.06, -10.41, 29.41], [-4.0, -10.79, 27.76], [-2.74, -12.26, 24.67], [-2.2, -10.37, 22.99], [-2.74, -12.34, 21.33], [-8.91, -2.69, 31.08], [-6.97, -2.31, 29.41], [-8.91, -2.69, 27.76], [-7.63, -4.21, 24.88], [-7.05, -2.26, 23.23], [-7.63, -4.22, 21.68], [-3.18, -1.54, 31.08], [-1.24, -1.16, 29.41], [-3.18, -1.53, 27.76], [-1.9, -2.97, 24.8], [-1.36, -1.07, 23.09], [-1.82, -3.03, 21.48], [-6.45, -0.38, 31.08], [-4.51, -12.73, 29.41], [-6.45, -0.38, 27.76], [-5.09, -1.87, 24.77], [-4.66, -12.7, 23.02], [-5.16, -2.03, 21.44], [-8.09, -6.16, 31.08], [-6.15, -5.79, 29.41], [-8.09, -6.16, 27.76], [-6.85, -7.75, 24.76], [-6.27, -5.76, 23.24], [-6.9, -7.56, 21.47], [-2.36, -5.01, 31.08], [-0.42, -4.63, 29.41], [-2.36, -5.01, 27.76], [-1.11, -6.57, 24.78], [-0.61, -4.56, 23.25], [-1.08, -6.38, 21.46], [-5.63, -3.85, 31.08], [-3.7, -3.47, 29.41], [-5.63, -3.85, 27.76], [-4.31, -5.39, 24.81], [-3.79, -3.47, 23.13], [-4.44, -5.39, 21.46], [-1.54, -8.48, 31.08], [-8.61, -8.1, 29.41], [-1.54, -8.48, 27.76], [-0.29, -10.04, 24.69], [-8.81, -8.08, 23.09], [-0.21, -10.03, 21.35], [-4.81, -7.32, 31.08], [-2.88, -6.94, 29.41], [-4.81, -7.32, 27.76], [-3.55, -8.87, 24.66], [-3.04, -6.89, 23.09], [-3.55, -8.8, 21.33]], "largest_force_eV_per_A": 0.04}, "run_times": ["structure search with the learned potential PET-MAD and D3 (90 atoms): 119 s on 16 vCPUs (Intel Xeon).", "r²SCAN+rVV10 relaxation of a slab in our DFT code, 2 runs (24 to 90 atoms): 245 to 5,671 s each on 16 vCPUs (Intel Xeon).", "r²SCAN+rVV10 single point of a slab in our DFT code (90 atoms): 742 s on 60 vCPUs (Intel Xeon).", "r²SCAN+rVV10 single point of a slab in our DFT code (24 atoms): 180 s on 16 vCPUs (Intel Xeon).", "r²SCAN+rVV10 relaxation of a slab in our DFT code (66 atoms): 74 s on 16 vCPUs (Intel Xeon).", "r²SCAN+rVV10 single point of a slab in our DFT code (66 atoms): 129 s on 16 vCPUs (Intel Xeon).", "a step, with no result as it stopped with an error, 2 runs: 4 to 5 s each on 16 vCPUs (Intel Xeon)."]}